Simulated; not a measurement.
{"formula": "PtTiS4", "space_group": "P2/m", "property": "orbital make-up of the electronic states", "method": {"name": "r²SCAN+rVV10, with Löwdin's projections of the states", "program": "our DFT code", "known_error": "In our tests on 61 crystals, our DFT code and VASP agreed within 0.05 eV on a centre and 1 point on a share nine times in ten, but another choice of orbitals often changes a share by 10 to 60% of itself, and typically moves a centre by 0.1 eV, or by 0.3 for an early metal's d and 0.7 for a metal's p."}, "notes": ["Our DFT code projects the states on free atoms' orbitals, made orthogonal by Löwdin's method, and our own script averages over energy, so counts and shares are approximate.", "A shell's centre is the mean energy of the middle 80% of its filled states, over all its element's atoms, and its marks are the means around their 10% and 90% points. Its count includes its share of the bonds, so a formally empty shell has one too.", "Energies are from the valence-band top, and states are counted down to −12 eV, or −17 for Ti 3d and S 3p. A shell may have gaps between its marks, so its centre is a mean and needn't be a level. Weight in a distant band can pull a mark far out, and the centre too.", "The shares of the highest filled and the lowest empty state are means over any states that are degenerate with them. Those within 0.3 eV can differ, since a flatter band nearby can outweigh that state.", "The rest of the states lies in shells that aren't named, such as most elements' outer s, or in no orbital, as between the atoms. Most metals' empty p shells aren't projected on, so their neighbours' counts and shares take in part of that weight.", "These states are calculated without spin–orbit coupling, which would split Pt 5d."], "caution": "The crystal's structure or ground state is in some doubt; see the notes after the results.", "structure": {"cell": {"a": 5.841, "b": 3.485, "c": 5.697, "beta": 91.35}, "sites": [["Pt", "1a", 0, 0, 0], ["Ti", "1e", 0.5, 0.5, 0], ["S", "2m", 0.3298, 0, 0.7525], ["S", "2n", 0.1619, 0.5, 0.2392]], "relaxed_in": "r²SCAN+rVV10", "starting_structure": "a calculated one from the Alexandria database"}, "values": {"filled_shells": {"Pt 5d": {"electrons_per_atom": 8.2, "centre_eV": -4.26, "lower_mark_eV": -6.0, "upper_mark_eV": -1.5}, "Ti 3d": {"electrons_per_atom": 2.5, "centre_eV": -3.16, "lower_mark_eV": null, "upper_mark_eV": -1.4}, "S 3p": {"electrons_per_atom": 4.5, "centre_eV": -3.04, "lower_mark_eV": -5.8, "upper_mark_eV": -0.7}}, "shares_within_0.3_eV_of_the_valence_band_top_percent": {"S 3p": 82, "Pt 5d": 12, "Ti 3d": 3, "the rest": 2}, "shares_within_0.3_eV_of_the_conduction_band_bottom_percent": {"Ti 3d": 65, "S 3p": 17, "Pt 5d": 13, "the rest": 5}, "shares_of_the_highest_filled_state_percent": {"S 3p": 99, "the rest": 1}, "shares_of_the_lowest_empty_state_percent": {"Ti 3d": 45, "S 3p": 23, "Pt 5d": 23, "the rest": 9}}, "ground_state": {"method": "r²SCAN+rVV10", "program": "our DFT code", "energy_above_hull_meV_per_atom": 79, "magnetic_order": "none"}, "notes_on_the_results": {"notes": ["Part of Ti 3d lies far down, among the s bands, which pull its lower mark down to −8.4 eV, so that isn't given as a value.", "The remaining notes are on the crystal's structure and ground state.", "At its size, the gap in r²SCAN+rVV10 is typically 20 to 40% too narrow, by our tests, and can be under half the real one."]}, "run_times": {"this_property": ["Our DFT code, r²SCAN+rVV10 single point with density of states (6 atoms, 225 k-points, 1,600-point k-mesh for the density of states): 14 s on 16 vCPUs (AMD EPYC)."]}}